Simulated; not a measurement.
{"formula": "SrIrF6", "space_group": "Fm-3m", "property": "electronic permittivity and Born charges", "method": {"name": "HSE06 perturbation theory, with the ions held, on the structure from r²SCAN, in its magnetic order and averaged over that order's domains", "program": "dft", "known_error": "In our tests of HSE06 on 15 magnetic insulators, beside four in which it gave no value or didn't finish, the electronic permittivity was typically 6% from the measured one, and no crystal's mean error was much over 10%, except in two compounds of Eu, whose values were 20 and 51% too high, but no tested crystal had a moment on a 4d or 5d metal."}, "notes": ["The indices and the reflectance, at normal incidence, hold well below the gap and above the vibrations, and the polarisability is by Clausius and Mossotti's relation.", "Tensors have x along a and y in the plane of a and b, and a Born tensor is that of the atom at its site's listed position, with a row for each direction of the field.", "The structure's stability wasn't tested in HSE06.", "The values leave out spin–orbit coupling.", "The remaining notes are on the crystal's structure and ground state.", "With spin–orbit coupling a gap in r²SCAN is usually too narrow, so it needn't be nearer the real one than the gap without.", "The magnetic orders were compared without spin–orbit coupling, which is strong on Ir, and can change which is lowest.", "r²SCAN can choose the wrong magnetic order, or give one to a crystal that really has none."], "caution": "Some of these results are doubtful; see the notes after them.", "values": {"electronic_permittivity": 1.98, "refractive_index": 1.41, "principal_refractive_indices": [1.408, 1.408, 1.408], "birefringence": 0.0, "reflectance_below_the_gap": 0.029, "electronic_polarisability_Å3_per_formula_unit": 9.63, "electronic_permittivity_tensor": [[1.98, 0, 0], [0, 1.98, 0], [0, 0, 1.98]], "born_charges_e": [{"site": "Sr", "mean": 2.79}, {"site": "Ir", "mean": 3.48}, {"site": "F", "mean": -1.04, "tensor": [[-2.26, 0, 0], [0, -0.44, 0], [0, 0, -0.44]]}]}, "structure": {"cell": {"a": 8.681}, "sites": [["Sr", "4a", 0, 0, 0], ["Ir", "4b", 0.5, 0.5, 0.5], ["F", "24e", 0.2766, 0, 0]], "relaxed_in": "r²SCAN", "starting_structure": "a calculated one from the Alexandria database"}, "ground_state": {"method": "r²SCAN", "program": "dft", "energy_above_hull_meV_per_atom": 47, "magnetic_order": "ferromagnetic", "kind_of_order_is_decided_in_this_method": false}, "notes_on_the_results": {"notes": ["Where the gap without exact exchange is narrow or closed, as it is here, HSE06's electronic permittivity can be far off.", "The remaining notes are on the crystal's structure and ground state.", "The crystal lies 47 meV per atom above another structure of this formula, one built by analogy with a form of BaIrF₆, in space group P-1.", "The magnetic order is undecided, since the lowest states are too close to rank with confidence.", "The gap depends on the order: in r²SCAN and on the same k-points, another state, with opposed spins and no net moment, has a gap that is 0.07 eV wider.", "A distortion to a lower symmetry shifts atoms by up to 0.04 Å, which is averaged out in the structure that is given.", "Without a U, the gap in r²SCAN of a compound with moments on an open d shell can be several times too narrow.", "Spin–orbit coupling takes the ground state's largest spin moment from 0.52 to 0.03 μB."]}, "run_times": {"this_property": ["HSE06 single point (8 atoms, 75 k-points, spin-polarised): 17 s on 16 vCPUs (AMD EPYC).", "HSE06 DFPT permittivity and Born charges with their ground state (8 atoms, 75 k-points, further k-points of its own for the field's response, spin-polarised): 1.9 min on 32 vCPUs (AMD EPYC).", "Together these used 67 vCPU-minutes."]}}